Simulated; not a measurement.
{"step": "CH3CHCH2* → CH2CHCH2* + H*", "face": "CoSi(100)", "about": "Part of a network of reactions for the thermal atomic layer deposition of CoSi on itself. The slab was cut from the crystal at rev-vdW-DF2's lattice (a = 4.419 Å), and is 7.5 Å thick, with its lowest 50% of atoms held and Co and Si outermost. In rev-vdW-DF2 it had the lowest surface energy, by only 1 to 3%, of 29 endings of 6 low-index faces that aren't polar, each in its smallest cell, at chemical potentials midway between those of the film's equilibria with its two neighbouring solids. In rev-vdW-DF2's tests of this slab with Cl, CO and an adatom, a finer k-mesh than the energies' moved an energy of adsorption by up to 0.008 eV (0.5%), a wider cell (where the site was the same) by 0.005 eV (0.3%), and more held layers by 0.01 eV (0.7%), where the percentages are of those energies' mean size. The clean slab has no moment in rev-vdW-DF2, but r²SCAN+rVV10 has a magnetic state that is 20 meV an atom lower, which isn't used.", "method": "Plane-wave PAW DFT in our DFT code. rev-vdW-DF2 made the structures and vibrations, from starts that learned potentials proposed, and r²SCAN+rVV10, optB88-vdW and RPBE are single points on those structures. optB88-vdW is close kin to rev-vdW-DF2, so their agreement shows little, and RPBE has no dispersion, so it binds large fragments too weakly. A star marks what is adsorbed. Each fragment is alone in its cell on a clean face, where a film that grows is crowded and rough. Energies are electronic, with no zero-point energy unless they say so. The slab is Co48Si48, with its lowest 48 atoms held, in a cell of 1.17 nm² by 22.5 Å, with a dipole correction. Its k-mesh is 2×2 shifted for structures and 3×3 for energies, which are extrapolated from a Gaussian smearing of 0.2 eV. Each energy had a search for lower electronic states. rev-vdW-DF2's also tested for a magnet, and the other methods have spin only where it found one. Wavenumbers are with the slab held still, so by the reduced mass the stretch of a bond to one of its atoms is too low, by up to about half where that atom is much the lighter. Reactants and products are each at their lowest found, and apart, from runs that aren't among those timed here. Free molecules and solids were relaxed in rev-vdW-DF2 too, in cells and meshes of their own, and each method has one cutoff for them and the slab. Atoms count as bonded within 1.22 times the sum of their covalent radii plus 0.1 Å, and hollows of different stacking aren't told apart.", "search": "The learned potential PET-MAD began 18 scans and 40 guesses with the bonds half made, and refined the lowest, which it also tried at 24 other places. Another learned potential climbed from 32 copies of the lowest tops. DFT tried 2 of the lowest paths, and a lower one may exist. Moves between sites and conformers are taken to be faster than the step. One calculator jumped between all these structures, which is the likely cause of any warning on its trajectory's energy.", "known_errors": ["Against 15 barriers of small molecules on Ru, Rh, Ir and NiAl, derived from measurements (three are those of functionals that match molecular beams, one of them RPBE), the mean absolute error was 0.41 eV (46% of the mean size) in rev-vdW-DF2, 0.50 (55%) in r²SCAN+rVV10, 0.35 (39%) in optB88-vdW and 0.16 (18%) in RPBE. On average rev-vdW-DF2 put the 7 from the gas 0.56 eV (77%) too low, the 5 splittings on the surface 0.29 eV (31%) too low and the 3 recombinations 0.28 eV (22%) too high. In rev-vdW-DF2, 29 differences between them of over 0.2 eV (0.87 on average) were 58% off, and 86% had the right sign. So rev-vdW-DF2 missed our pass mark (0.2 eV and 25%, with differences under 50% off and 85% right in sign). RPBE met it. Trends between faces are barely tested. No measured case had a halogen, a precursor or a large ligand, or was on Mo or a silicide.", "A random 162 steps were searched again on PET-MAD alone, about three times as hard and from another seed. In rev-vdW-DF2 its top was over 0.1 eV lower (about 14% of a typical barrier) in 24, and that much higher in 11. Only 10 of the lower ones were converged saddles that lead to the products, and those were at most 0.5 eV lower.", "As a test of the program alone, VASP made r²SCAN+rVV10 single points on the same structures for 1099 steps of smaller fragments without spin. Its barriers differed from our DFT code's by a mean 0.004 eV (0.6% of their mean size), and by at most 0.03."], "outcome": "The top is a saddle that was converged on DFT's forces, with a negative curvature along its mode. DFT relaxations from its two sides gave the structures before and after it. Those could stop at 0.05 eV/Å, so either may be a shelf and no true minimum.", "top_above_the_reactants_eV": {"rev-vdW-DF2": 0.61, "r²SCAN+rVV10": 0.54, "optB88-vdW": 0.7, "RPBE": 0.76, "range": "0.22 eV, 34% of their mean size (0.16 eV without RPBE)"}, "top_above_the_free_molecule_eV": {"rev-vdW-DF2": -0.71, "r²SCAN+rVV10": -0.93, "optB88-vdW": -0.59, "RPBE": 0.27, "range": "1.20 eV, 192% of their mean size (0.34 eV without RPBE)", "signs": "differ, but only by RPBE's"}, "reaction_energy_eV": {"rev-vdW-DF2": 0.11, "r²SCAN+rVV10": 0.04, "optB88-vdW": 0.12, "RPBE": 0.23, "range": "0.19 eV, 152% of their mean size (0.08 eV without RPBE)", "signs": "agree"}, "rates": {"about": "By transition-state theory, at kT/h over the highest in free energy of the top and the two sides, with no tunnelling, diffusion or count of equivalent paths. Where two fragments meet, a constant is per site, and is to be multiplied by both coverages. The adsorbate's atoms vibrate harmonically on a rigid slab, with imaginary modes and those under 50 cm⁻¹ raised to that, which understates the entropy of what is loosely bound.", "°C": [200, 300, 400], "forward": {"rev-vdW-DF2_zero_point_change_to_the_top_eV": -0.13, "rev-vdW-DF2_prefactor_over_the_top_at_300_°C_per_s": "1.1e+12", "log10_rate_constant_per_s": {"rev-vdW-DF2": [6.9, 7.8, 8.5], "r²SCAN+rVV10": [7.7, 8.5, 9.0], "optB88-vdW": [6.0, 7.1, 7.8], "RPBE": [5.4, 6.5, 7.4], "range": [2.3, 2.0, 1.6], "range_without_RPBE": [1.7, 1.4, 1.2]}}, "backward": {"rev-vdW-DF2_zero_point_change_to_the_top_eV": -0.01, "rev-vdW-DF2_prefactor_over_the_top_at_300_°C_per_s": "7.9e+12", "log10_rate_constant_per_s": {"rev-vdW-DF2": [7.6, 8.5, 9.2], "r²SCAN+rVV10": [7.6, 8.6, 9.3], "optB88-vdW": [6.8, 7.9, 8.7], "RPBE": [7.4, 8.4, 9.1], "range": [0.8, 0.7, 0.6], "range_without_RPBE": [0.8, 0.7, 0.6]}}, "from_the_gas": {"about": "Of an ideal gas that is trapped at every collision, and then either leaves or takes this step, on 15 sites a nm².", "collisions_per_site_and_s_at_10_Pa": [12000.0, 11000.0, 10000.0], "log10_chance_per_collision": {"rev-vdW-DF2": [0.0, 0.0, -0.1], "r²SCAN+rVV10": [0.0, 0.0, 0.0], "optB88-vdW": [0.0, -0.1, -0.5], "RPBE": [-7.5, -7.1, -6.7], "range": [7.5, 7.1, 6.7], "range_without_RPBE": [0.0, 0.1, 0.5]}}}, "in_rev-vdW-DF2": {"apart": {"CH3CHCH2*": "C to 1 Co (×2)", "CH2CHCH2*": "C to 1 Si; C to 1 Co (×2)", "H*": "H to 1 Co and 1 Si"}, "along_the_path": {"before": {"eV_against_the_top_on_the_structures_mesh": -0.19, "parting_C6–H7_Å": 1.19, "bonded": "C to 1 Si; C to 1 Co (×2); H to 1 Co"}, "top": {"eV_against_the_top_on_the_structures_mesh": 0.0, "parting_C6–H7_Å": 1.58, "bonded": "C to 1 Si; C to 1 Co (×2); H to 1 Co"}, "after": {"eV_against_the_top_on_the_structures_mesh": -0.23, "parting_C6–H7_Å": 2.21, "bonded": "C to 1 Si; C to 1 Co (×2); H to 2 Co"}}, "at_the_top": {"bonds_to_the_slab_Å": {"C1–Si(s)": [1.92], "C4–Co(s)": [2.1], "C6–Co(s)": [2.09], "H7–Co(s)": [1.54]}, "own_bonds_Å": {"C1–H2": 1.1, "C1–H3": 1.1, "C1–C4": 1.51, "C4–H5": 1.09, "C4–C6": 1.43, "C6–H8": 1.09, "C6–H9": 1.09}, "bader_charge_e": -0.7, "bader_charges_e": {"C1": -0.59, "H2": 0.02, "H3": 0.03, "C4": -0.11, "H5": 0.03, "C6": -0.11, "H7": -0.06, "H8": 0.04, "H9": 0.04}, "work_function_eV": {"clean": 4.79, "with_it": 4.33}, "d_band_centre_of_the_bonded_atoms_when_clean_eV": -1.05, "largest_move_of_a_slab_atom_Å": 0.27, "wavenumbers_cm-1": "819i 115 129 180 334 392 428 482 565 692 854 874 921 1016 1055 1070 1150 1207 1349 1386 1441 1809 2956 2991 3021 3039 3072", "structure_Å": "C1 0.00 0.00 2.01; H2 0.21 0.94 2.55; H3 -0.90 -0.48 2.42; C4 1.19 -0.92 1.98; H5 0.99 -1.97 2.20; C6 2.53 -0.45 2.16; H7 3.49 -0.54 0.91; H8 3.23 -1.12 2.67; H9 2.67 0.61 2.40; Si(s) -0.16 0.35 0.13; Co(s) 2.19 -0.81 0.13"}}, "notes": ["No barrier was sought between the gas and its adsorbed state."], "run_times": ["a search for a fragment's poses with the learned potential PET-MAD (105 atoms): 737 s on 16 vCPUs (AMD EPYC).", "a search for a step's saddles with the learned potential PET-MAD (105 atoms): 626 s on 16 vCPUs (AMD EPYC).", "rev-vdW-DF2 search for a saddle and its ends in our DFT code, with the learned potential PET-MAD choosing the steps (105 atoms): 597 s on 16 vCPUs (AMD EPYC).", "rev-vdW-DF2 relaxation of a slab in our DFT code (96 atoms): 26 s on 16 vCPUs (AMD EPYC).", "rev-vdW-DF2 single point on a slab in our DFT code, with a search for lower electronic states, 3 runs (96 to 105 atoms): 20 to 672 s each on 16 vCPUs (AMD EPYC).", "r²SCAN+rVV10 single point on a slab in our DFT code, with a search for lower electronic states, 2 runs (96 to 105 atoms): 140 to 254 s each on 16 vCPUs (AMD EPYC).", "optB88-vdW single point on a slab in our DFT code, with a search for lower electronic states, 2 runs (96 to 105 atoms): 38 to 76 s each on 16 vCPUs (AMD EPYC).", "RPBE single point on a slab in our DFT code, with a search for lower electronic states, 2 runs (96 to 105 atoms): 33 to 64 s each on 16 vCPUs (AMD EPYC).", "searches for saddles and their ends with a learned potential, and not DFT (105 atoms): 17 s on one shared H100.", "rev-vdW-DF2 force constants of an adsorbate by finite differences in our DFT code, 2 runs (105 atoms): 501 to 661 s each on 16 vCPUs (AMD EPYC)."]}